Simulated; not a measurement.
{"formula": "Ca2MnNi3As4", "space_group": "P-4m2", "property": "magnetic ground state among collinear orders", "method": {"name": "r²SCAN", "program": "dft", "known_error": "On metals of V to Ni other than oxides and halides in our tests, it told rightly whether a magnet has a net moment or is an antiferromagnet in 82 of 96, made strong magnets' net moments 14% too large on average, and gave moments to 13 of 22 that have no magnetic order. Its competing phases and elements may have used any of our builds. Put on one zero, their energies agreed within 0.13 meV per atom in nine of ten, but about one magnetic run in fifty ended in another state."}, "notes": ["The moments are spins alone, and a site's is that within a sphere whose radius is about 0.4 of its atom's shortest bond.", "A label such as Ni2 counts that element's sites, in the structure's order.", "Moments that are too large can reverse the polarisation's sign, as they do in iron.", "In our tests r²SCAN made most magnetic metals' net moments too large, a few by over half. A weak moment can be several times too large, and even a large one may not be real."], "caution": "Some of these results are doubtful; see the notes after them.", "structure": {"cell": {"a": 4.142, "c": 9.829}, "sites": [["Ca", "2g", 0, 0.5, 0.2596], ["Mn", "1a", 0, 0, 0], ["Ni", "1b", 0.5, 0.5, 0], ["Ni", "2g", 0, 0.5, 0.6165], ["As", "1c", 0.5, 0.5, 0.5], ["As", "1d", 0, 0, 0.5], ["As", "2g", 0, 0.5, 0.8579]], "relaxed_in": "r²SCAN", "starting_structure": "a calculated one from the Alexandria database"}, "values": {"magnetic_order": "ferromagnetic", "kind_of_order_is_decided_in_this_method": true, "net_moment_μB_per_formula_unit": 3.85, "magnetisation_T": 0.27, "site_moments_μB": {"Mn": 3.74, "Ni2": -0.05, "As3": -0.05}, "spin_polarisation_at_fermi_level_percent": -5, "list_of_orders": [{"order": "spins opposed in none of the Mn–Mn pairs at 4.14 Å and all at 9.83 Å", "energy_meV_per_magnetic_atom": -0.6}, {"order": "parallel spins", "energy_meV_per_magnetic_atom": 0}, {"order": "spins opposed in none of the Mn–Mn pairs at 4.14 Å and half at 9.83 Å", "energy_meV_per_magnetic_atom": 5.2}, {"order": "spins opposed in half of the Mn–Mn pairs at 4.14 Å and none at 9.83 Å", "energy_meV_per_magnetic_atom": 10.1}, {"order": "spins opposed in all of the Mn–Mn pairs at 4.14 Å and none at 9.83 Å", "energy_meV_per_magnetic_atom": 51}]}, "ground_state": {"method": "r²SCAN", "program": "dft", "energy_above_hull_meV_per_atom": 34}, "notes_on_the_results": {"notes": ["By their coarse meshes of k-points, the list's energies can be several meV off.", "The polarisation is averaged over about 0.1 eV, and is negative since it favours the minority spin.", "This is the lowest state found from eight collinear starts. The list's distances and energies, per Mn, are from rougher runs with fewer k-points, on the structure relaxed from parallel spins. With the full k-points, and relaxed only where that promised a gain, the best other state lies 8.5 meV per Mn higher. The list leaves out further states, from +15.9 up."]}}